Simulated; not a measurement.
{"material": "AlN with Y on 8.33% of the cation sites, with the dopants in quasi-random arrangement 2, stress-free", "wanted": "its permittivity, stiffness and piezoelectric constants", "series": ["AlN with 4 Y on cation sites, in a cell of 48 formula units, stress-free: the dopants' arrangement changes", "AlN with 4 X on cation sites, in a cell of 48 formula units, with the dopants in quasi-random arrangement 2, stress-free: the element X changes", "AlN with n Y on cation sites, in a cell of 48 formula units, with the dopants in quasi-random arrangement 2, stress-free: the number n changes"], "method": "Plane-wave PAW DFT in our DFT code, at 0 K, in a neutral periodic cell of 48 formula units, Al44Y4N48, with a smooth cutoff centred at 570 eV (510 in HSE06). Structures were searched with the learned potential PET-MAD, and relaxed on the forces of r²SCAN+rVV10. The cations are in one fixed quasi-random arrangement. The cell's a and c are relaxed, and it keeps its hexagonal shape. Values in r²SCAN, PBEsol, LDA and HSE06 are each relaxed again in that functional, on its own lattice. Gaps are between the last filled and the first empty level on four k-points that include Γ, after a search for lower electronic states. Optical permittivities and Born charges are by perturbation theory, on k-points that our DFT code refines. The ions' harmonic response, the stiffness and the Berry phases are by finite differences on the k-point (¼, ¼, ¼), and in HSE06 on those four points.", "definitions": "Permittivities are relative and at fixed strain, stiffnesses are at fixed field, and piezoelectric constants are the proper ones. All are those of one domain, with no part from moving walls, hopping defects or a change of phase. Axis 3 is c, from a cation to the anion that it bonds along c, and the tensors are averaged about it. d33f = e33/C33 and e31f = e31 − e33·C13/C33 are a clamped film's, kt² = e33²/(e33² + ε₀·ε33·C33), and the sound speed is the longitudinal one at open circuit. The effective polar frequency is that at which one vibration with all the Born charges' strength would give the ions' part of the permittivity. The shifts are means along axis 3, for a field or a strain along it, and linearity is tested only there. Coordinations are Hoppe's effective ones.", "known_errors": ["Mean errors of r²SCAN+rVV10 against measurements at room temperature, with marks that were set beforehand: undoped wurtzites' stiffness, 5% on 15 values (mark 10%); undoped wurtzites' piezoelectric constants, 17% on 6 values (mark 20%); undoped wurtzites' static permittivity, 8% on 5 values (mark 15%); AlScN's stiffness, 5% on 14 values (mark 10%) and 8% on 6 changes with doping (mark 50%); AlScN's piezoelectric constants e, 10% on 11 values (mark 20%) and 22% on 2 changes with doping (mark 50%); AlScN's piezoelectric constants d, 13% on 7 values (mark 30%); d33 in wurtzite alloys other than AlScN, 57% on 4 values (mark 30%), which misses; their gain in d33, 37% on 6 changes with doping (mark 50%); AlN alloys' coupling, 36% on 7 values (mark 30%) and 65% on 2 changes with doping (mark 50%), which misses; AlN alloys' sound speed, 6% on 5 values (mark 7%) and 20% on 3 changes with doping (mark 50%); AlN alloys' static permittivity, 19% on 8 values (mark 20%); wurtzites' optical permittivity, 12% on 11 values (mark 10%) and 37% on 5 changes with doping (mark 50%), which misses.", "For AlN and its alloys alone, the sizes were off by these amounts: static permittivity −35 to +15% (9 values); constants e −13 to +24% (14 values); constants d −22 to +28% (9 values); coupling −4 to +94% (7 values); stiffness −16 to +14% (19 values); optical permittivity −6 to −3% (3 values).", "Most alloys' measured values are films' or resonators', and laboratories differ by up to about half, so that error may not all be the method's. Strained films, GaN's piezoelectric constants and hosts other than AlN, GaN and ZnO weren't checked against measurements.", "Against denser k-meshes, in three alloys, the semilocal permittivities, stiffnesses and e33 moved by 0.2% at most, and the shears' e by under 2%.", "In 8 polar cells VASP, along our DFT code's patterns of shifts, differed on average by 12.6% in the ions' part of ε33, 1.2% in e33 and 0.3% in C33.", "In 12 nitride alloys, the standard deviation between two or three quasi-random arrangements was 0 to 8% in e33, 1 to 12% in d33f and 0 to 5% in ε33."], "phases": {"wurtzite": {"static_permittivity_33": {"r²SCAN+rVV10": 10.15, "r²SCAN": 10.17, "PBEsol": 10.85, "LDA": 10.57, "HSE06": 10.13}, "static_permittivity_11": {"r²SCAN+rVV10": 8.45, "r²SCAN": 8.47, "PBEsol": 8.97, "LDA": 8.77, "HSE06": 8.37}, "optical_permittivity_33": {"r²SCAN+rVV10": 4.63, "r²SCAN": 4.61, "PBEsol": 5.06, "LDA": 4.96, "HSE06": 4.51}, "optical_permittivity_11": {"r²SCAN+rVV10": 4.47, "r²SCAN": 4.45, "PBEsol": 4.86, "LDA": 4.78, "HSE06": 4.36}, "e33_C_per_m2": {"r²SCAN+rVV10": 1.69, "r²SCAN": 1.64, "PBEsol": 1.78, "LDA": 1.85, "HSE06": 1.72}, "e31_C_per_m2": {"r²SCAN+rVV10": -0.65, "r²SCAN": -0.63, "PBEsol": -0.69, "LDA": -0.72, "HSE06": -0.66}, "e15_C_per_m2": {"r²SCAN+rVV10": -0.36, "r²SCAN": -0.34, "PBEsol": -0.38, "LDA": -0.4, "HSE06": -0.35}, "d33_pm_per_V": {"r²SCAN+rVV10": 7.4, "r²SCAN": 7.1, "PBEsol": 8.7, "LDA": 8.7, "HSE06": 7.6}, "d31_pm_per_V": {"r²SCAN+rVV10": -3.0, "r²SCAN": -2.9, "PBEsol": -3.6, "LDA": -3.6, "HSE06": -3.1}, "d15_pm_per_V": {"r²SCAN+rVV10": -3.4, "r²SCAN": -3.2, "PBEsol": -3.8, "LDA": -3.9, "HSE06": -3.3}, "d33f_pm_per_V": {"r²SCAN+rVV10": 5.18, "r²SCAN": 5.03, "PBEsol": 5.92, "LDA": 5.88, "HSE06": 5.33}, "e31f_C_per_m2": {"r²SCAN+rVV10": -1.26, "r²SCAN": -1.21, "PBEsol": -1.37, "LDA": -1.44, "HSE06": -1.29}, "thickness_coupling_kt2_percent": {"r²SCAN+rVV10": 8.9, "r²SCAN": 8.4, "PBEsol": 9.9, "LDA": 10.4, "HSE06": 9.3}, "C33_GPa": {"r²SCAN+rVV10": 327, "r²SCAN": 327, "PBEsol": 300, "LDA": 314, "HSE06": 323}, "C11_GPa": {"r²SCAN+rVV10": 357, "r²SCAN": 356, "PBEsol": 333, "LDA": 349, "HSE06": 358}, "C12_GPa": {"r²SCAN+rVV10": 140, "r²SCAN": 137, "PBEsol": 136, "LDA": 143, "HSE06": 140}, "C13_GPa": {"r²SCAN+rVV10": 117, "r²SCAN": 114, "PBEsol": 116, "LDA": 122, "HSE06": 118}, "C44_GPa": {"r²SCAN+rVV10": 107, "r²SCAN": 107, "PBEsol": 98, "LDA": 102, "HSE06": 108}, "sound_speed_along_c_km_per_s": {"r²SCAN+rVV10": 10.1, "r²SCAN": 10.09, "PBEsol": 9.76, "LDA": 9.89, "HSE06": 10.07}, "gap_eV": {"r²SCAN+rVV10": 4.27, "r²SCAN": 4.29, "PBEsol": 3.59, "LDA": 3.82, "HSE06": 5.06}, "lattice_constants_A": {"r²SCAN+rVV10": [3.164, 5.028], "r²SCAN": [3.168, 5.036], "PBEsol": [3.172, 5.033], "LDA": [3.147, 4.993], "HSE06": [3.165, 5.022]}, "what_explains_them_in_r²SCAN+rVV10": {"c_over_a": 1.589, "mean_u": 0.3838, "least_and_most_buckling_of_a_column_A": [0.42, 0.65], "volume_per_cation_site_A3": 21.8, "density_g_per_cm3": 3.516, "by_element": {"Al": {"coordination": 4.0, "bond_A": 1.9, "bader_charge_e": 2.5, "born_charge_11_33_e": [2.56, 2.7], "shift_against_N_pm_per_MV_per_cm": 0.23, "shift_against_N_pm_per_percent_of_strain": 0.9}, "Y": {"coordination": 4.0, "bond_A": 2.179, "bader_charge_e": 1.96, "born_charge_11_33_e": [3.15, 3.31], "shift_against_N_pm_per_MV_per_cm": 0.37, "shift_against_N_pm_per_percent_of_strain": 2.69}, "N": {"coordination": 3.8, "bond_A": 1.908, "bader_charge_e": -2.45, "born_charge_11_33_e": [-2.61, -2.75]}}, "largest_shear_stress_that_the_held_shape_leaves_GPa": 0.4, "effective_polar_frequency_11_33_per_cm": [638, 573], "ions'_part_of_the_permittivity_33": {"linear": 5.52, "between fields of ±1 MV/cm": 5.51}, "with_the_ions_clamped": {"e33_C_per_m2": -0.47, "C33_GPa": 436}, "ions'_part_of_e33_C_per_m2": {"linear": 2.16, "between strains of ±0.5%": 2.16}}}}, "changes": {"from": "AlN with Y on 8.33% of the cation sites, stress-free", "the wurtzite phase's static permittivity along c": {"r²SCAN+rVV10": -0.11, "r²SCAN": -0.12, "PBEsol": -0.11, "LDA": -0.12, "HSE06": -0.11, "methods_agree_on_the_sign": "yes"}, "the wurtzite phase's e33, in C/m²": {"r²SCAN+rVV10": -0.02, "r²SCAN": -0.02, "PBEsol": -0.02, "LDA": -0.02, "HSE06": -0.02, "methods_agree_on_the_sign": "yes"}, "the wurtzite phase's d33 with its plane clamped, in pm/V": {"r²SCAN+rVV10": -0.02, "r²SCAN": -0.02, "PBEsol": -0.07, "LDA": -0.06, "HSE06": -0.02, "methods_agree_on_the_sign": "too close to tell"}, "the wurtzite phase's thickness coupling kt², in %": {"r²SCAN+rVV10": 0.0, "r²SCAN": 0.0, "PBEsol": -0.1, "LDA": -0.1, "HSE06": 0.0, "methods_agree_on_the_sign": "too close to tell"}, "the wurtzite phase's C33, in GPa": {"r²SCAN+rVV10": -2, "r²SCAN": -1, "PBEsol": -1, "LDA": -1, "HSE06": -2, "methods_agree_on_the_sign": "too close to tell"}}, "r²SCAN+rVV10_structure_of_the_wurtzite_phase": {"cell_A": [[9.492, 0.0, 0.0], [0.0, 10.96, 0.0], [0.0, 0.0, 10.057]], "fractional_positions": {"Al": "0.9958 0.9998 0.9996; 0.1583 0.2458 0.0001; 0.0003 0.1664 0.2508; 0.1611 0.4173 0.2563; 0.9988 0.0004 0.4999; 0.1653 0.2477 0.4997; 0.0036 0.1673 0.7495; 0.1571 0.4113 0.7443; 0.9951 0.4982 0.0000; 0.1599 0.7585 0.0009; 0.0011 0.6667 0.2483; 0.1634 0.9182 0.2500; 0.9989 0.5023 0.4999; 0.1622 0.7532 0.5002; 0.0031 0.6673 0.7509; 0.1637 0.9191 0.7499; 0.3297 0.0070 0.9979; 0.5037 0.2407 0.0027; 0.3294 0.1598 0.2493; 0.3301 0.0007 0.5007; 0.4932 0.2490 0.5028; 0.3263 0.1673 0.7510; 0.5020 0.4164 0.7464; 0.3258 0.6716 0.2627; 0.4970 0.9166 0.2584; 0.3293 0.5006 0.5109; 0.5006 0.7499 0.5008; 0.3262 0.6739 0.7417; 0.4981 0.9171 0.7432; 0.6707 0.0028 0.0069; 0.8378 0.2508 0.0074; 0.6685 0.1597 0.2513; 0.8395 0.4204 0.2499; 0.6684 0.9936 0.4955; 0.8392 0.2535 0.4947; 0.8416 0.4196 0.7500; 0.6818 0.4967 0.9938; 0.8398 0.7466 0.9995; 0.6745 0.6702 0.2570; 0.8368 0.9150 0.2503; 0.6701 0.5001 0.5071; 0.8371 0.7497 0.5004; 0.6739 0.6639 0.7444; 0.8350 0.9089 0.7485", "Y": "0.5043 0.4171 0.2487; 0.3239 0.4993 0.9832; 0.5073 0.7583 0.9968; 0.6709 0.1638 0.7456", "N": "0.9984 0.0017 0.1900; 0.1661 0.2505 0.1918; 0.0010 0.1650 0.4386; 0.1647 0.4153 0.4474; 0.9966 0.0009 0.6909; 0.1656 0.2467 0.6878; 0.9955 0.1622 0.9412; 0.1374 0.4010 0.9296; 0.0020 0.5004 0.1907; 0.1642 0.7544 0.1924; 0.0007 0.6667 0.4380; 0.1648 0.9184 0.4402; 0.0014 0.5055 0.6881; 0.1610 0.7559 0.6873; 0.0034 0.6656 0.9425; 0.1625 0.9229 0.9405; 0.3307 0.9951 0.1896; 0.4984 0.2255 0.1892; 0.3306 0.1655 0.4386; 0.4989 0.4192 0.4667; 0.3301 0.0009 0.6899; 0.4780 0.2561 0.6875; 0.3283 0.1719 0.9415; 0.5239 0.4035 0.9402; 0.3115 0.5125 0.2029; 0.4994 0.7478 0.2182; 0.3295 0.6675 0.4534; 0.4963 0.9177 0.4455; 0.3282 0.5016 0.7053; 0.5010 0.7474 0.6949; 0.3136 0.6873 0.9244; 0.5015 0.9474 0.9296; 0.6675 0.9925 0.1973; 0.8340 0.2518 0.1983; 0.6667 0.1663 0.4484; 0.8331 0.4196 0.4387; 0.6697 0.9748 0.6792; 0.8577 0.2626 0.6805; 0.6759 0.1657 0.9642; 0.8388 0.4110 0.9392; 0.6914 0.5140 0.1816; 0.8365 0.7521 0.1903; 0.6697 0.6659 0.4473; 0.8364 0.9146 0.4386; 0.6714 0.4972 0.6935; 0.8395 0.7464 0.6886; 0.6908 0.6557 0.9292; 0.8312 0.9132 0.9412"}}, "run_times": ["one phase's search with PET-MAD, and its r²SCAN+rVV10 relaxations in our DFT code, 2 runs (96 atoms): 242 to 279 s each on 8 vCPUs (Intel Xeon).", "r²SCAN+rVV10 relaxations and responses to fields and strains, for 1 phase, in our DFT code (96 atoms): 811 s on 16 vCPUs (Intel Xeon).", "the phases relaxed again in r²SCAN, in our DFT code, with steps from PET-MAD (96 atoms): 126 s on 8 vCPUs (Intel Xeon).", "r²SCAN relaxations and responses to fields and strains, for 1 phase, in our DFT code (96 atoms): 417 s on 16 vCPUs (AMD EPYC).", "the phases relaxed again in PBEsol, in our DFT code, with steps from PET-MAD (96 atoms): 77 s on 8 vCPUs (Intel Xeon).", "PBEsol relaxations and responses to fields and strains, for 1 phase, in our DFT code (96 atoms): 775 s on 16 vCPUs (Intel Xeon).", "the phases relaxed again in LDA, in our DFT code, with steps from PET-MAD (96 atoms): 54 s on 8 vCPUs (Intel Xeon).", "LDA relaxations and responses to fields and strains, for 1 phase, in our DFT code (96 atoms): 451 s on 16 vCPUs (Intel Xeon).", "HSE06 relaxations and responses to fields and strains, for 1 phase, in our DFT code (96 atoms): 3,883 s on 16 vCPUs (AMD EPYC)."]}